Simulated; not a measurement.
{"formula": "CoGeRuO6", "space_group": "P-31c", "property": "Bader charges", "method": {"name": "r²SCAN+U (U = 2.3 eV on Co), with Bader's analysis of the density", "program": "our DFT code", "known_error": "In our tests on over 100 crystals, our DFT code's and VASP's mean charges of an element differed by 0.01 e in the median, and by about 0.3 e at most, in perchlorates, where our DFT code's match a calculation with all the electrons."}, "notes": ["A Bader charge is not an oxidation state: in a salt it's usually smaller, and in an alloy it also counts how the atoms share the space.", "Our own script averages the atoms' charges, and gives any maximum of the density on a bond between two like atoms of a non-metal or metalloid to those atoms.", "Electrons between the atoms, as in an electride, count as an atom's unless the density has a maximum there.", "The remaining notes are on the crystal's structure and ground state.", "r²SCAN+U can choose the wrong magnetic order, or give one to a crystal that really has none."], "caution": "The crystal's structure or ground state is in some doubt; see the notes after the results.", "structure": {"cell": {"a": 4.956, "c": 8.634}, "sites": [["Co", "2b", 0, 0, 0], ["Ge", "2c", "1/3", "2/3", 0.25], ["Ru", "2d", "2/3", "1/3", 0.25], ["O", "12i", 0.0054, 0.3557, 0.1315]], "relaxed_in": "r²SCAN+U (U = 2.3 eV on Co)", "starting_structure": "a calculated one from the Alexandria database"}, "values": {"mean_charges_e": {"Co": 1.57, "Ge": 2.54, "Ru": 2.2, "O": -1.05}, "mean_basin_volumes_Å3": {"Co": 8.9, "Ge": 6.0, "Ru": 9.4, "O": 11.2}}, "ground_state": {"method": "r²SCAN+U", "program": "our DFT code", "energy_above_hull_meV_per_atom": 99, "magnetic_order": "ferrimagnetic"}, "notes_on_the_results": {"notes": ["The remaining notes are on the crystal's structure and ground state.", "The Co and Ru ions lie on a symmetry axis and, by a rough count from the net moment, may have their d level partly filled, and no run started from a Jahn–Teller distortion that alternates from ion to ion. So r²SCAN+U could have missed a gap that needs such a distortion, or an order of the orbitals or charges.", "The crystal comes out as a metal with its U, which suits insulators: a U favours moments, and an order of charges or orbitals that would open a gap can be missed.", "The ground state leaves out spin–orbit coupling, which is strong on Ru, and can change or remove the moments, and with them the order and any gap."]}, "run_times": {"this_property": ["Our DFT code, r²SCAN+U single point with Bader charges (18 atoms, 600 k-points, spin-polarised): 33 s on 16 vCPUs (AMD EPYC)."]}}